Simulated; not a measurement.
{"formula": "Sr2Zn3In4Ga", "space_group": "P-4m2", "property": "electric field gradients and quadrupole couplings", "method": {"name": "r²SCAN", "program": "dft", "known_error": "In our tests on 74 crystals, 83 quadrupole couplings of various elements lay typically 10% from the measured ones, and within 25% four times in five, though small ones can be far off."}, "notes": ["The gradients are for atoms at rest. Vzz is the tensor's principal value of largest size. A coupling is the size of eQVzz/h, for the isotope's tabulated quadrupole moment Q (Stone, IAEA, INDC(NDS)-0833, 2021). A site's number counts its element's sites in the structure's order.", "Spin–orbit coupling is left out, which can move the gradients at and beside In. In our tests it moved some heavy elements' by next to nothing, and Bi's in Bi₂Se₃ by over half."], "structure": {"cell": {"a": 4.533, "c": 11.679}, "sites": [["Sr", "2g", 0, 0.5, 0.2468], ["Zn", "1a", 0, 0, 0], ["Zn", "2g", 0, 0.5, 0.6394], ["In", "1c", 0.5, 0.5, 0.5], ["In", "1d", 0, 0, 0.5], ["In", "2g", 0, 0.5, 0.8656], ["Ga", "1b", 0.5, 0.5, 0]], "relaxed_in": "r²SCAN", "starting_structure": "a calculated one from the Alexandria database"}, "values": {"sites": {"Sr": {"Vzz_1e21_V_per_m2": 2.24, "asymmetry": 0.51, "isotope": "87Sr", "quadrupole_coupling_size_MHz": 16.5, "highest_NQR_line_MHz": 2.7}, "Zn1": {"Vzz_1e21_V_per_m2": -3.48, "asymmetry": 0.0, "isotope": "67Zn", "quadrupole_coupling_size_MHz": 10.3, "highest_NQR_line_MHz": 3.08}, "Zn2": {"Vzz_1e21_V_per_m2": -1.69, "asymmetry": 0.2, "isotope": "67Zn", "quadrupole_coupling_size_MHz": 4.99, "highest_NQR_line_MHz": 1.49}, "In1": {"Vzz_1e21_V_per_m2": -8.89, "asymmetry": 0.0, "isotope": "115In", "quadrupole_coupling_size_MHz": 166, "highest_NQR_line_MHz": 27.7}, "In2": {"Vzz_1e21_V_per_m2": -8.47, "asymmetry": 0.0, "isotope": "115In", "quadrupole_coupling_size_MHz": 158, "highest_NQR_line_MHz": 26.3}, "In3": {"Vzz_1e21_V_per_m2": -4.05, "asymmetry": 0.42, "isotope": "115In", "quadrupole_coupling_size_MHz": 75.6, "highest_NQR_line_MHz": 12.4}, "Ga": {"Vzz_1e21_V_per_m2": -4.41, "asymmetry": 0.0, "Vzz_axis": "along c", "isotope": "69Ga", "quadrupole_coupling_size_MHz": 18.3, "highest_NQR_line_MHz": 9.13}}}, "ground_state": {"method": "r²SCAN", "program": "dft", "energy_above_hull_meV_per_atom": 38, "magnetic_order": "none"}, "notes_on_the_results": {"notes": ["By Löwdin's projections, Ga's p orbital along the axis of Vzz holds 0.80 electrons, and the two across it 0.75 each on average. These counts move charge from anions to cations, so they compare only between sites with like neighbours, and to about 0.03 electron. In our tests an imbalance of under 0.2 electron followed the gradient poorly.", "At Sr, Zn1, Zn2, In1, In2 and In3, a coarser mesh of k-points may change the gradient by up to a quarter, or by 0.04 × 10²¹ V/m² where it is small."]}, "run_times": {"this_property": ["r²SCAN single point with electric field gradients (10 atoms, 1,620 k-points): 26 s on 16 vCPUs (AMD EPYC).", "r²SCAN single point with electric field gradients (10 atoms, 768 k-points): 54 s on 4 vCPUs (AMD EPYC).", "r²SCAN single point (10 atoms, 384 k-points): 47 s on 4 vCPUs (AMD EPYC).", "Together these used 14 vCPU-minutes."]}}